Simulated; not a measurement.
{"film": "RuSi", "face": "CsCl-type RuSi(110)", "precursor": "Ru(acac)2(CO)2", "co_reactants": ["SiH4"], "abbreviations": {"Hacac": "acetylacetone (enol), C5H8O2", "acac": "acetylacetonate, C5H7O2"}, "about": "A calculated cycle of thermal atomic layer deposition (ALD), in growth on one face of the film itself, so it says nothing of nucleation on another material. Its values are calculated, and use a measurement only where they say so. The precursor and the process may never have been tried, and volatility wasn't calculated. * marks an adsorbed species, (g) a gas and (s) a solid. Formulas show which atoms are joined, and no multiple bonds.", "caveat": "In rev-vdW-DF2's tests of this slab with Cl, CO and an adatom, a finer k-mesh than the energies' moved an energy of adsorption by up to 0.03 eV (1.5%), a wider cell (where the site was the same) by 0.02 eV (1.1%), and more held layers by 0.04 eV (2.2%), where the percentages are of those energies' mean size. The film is taken to be this form of the crystal, though it may grow in another, or be amorphous.", "series": ["Thermal ALD on CsCl-type RuSi(110) with SiH4, in which the metal's precursor changes", "Thermal ALD on CsCl-type RuSi(110) from Ru(acac)2(CO)2, in which the co-reactant changes", "Thermal ALD from Ru(acac)2(CO)2 and SiH4, in which the film or its face changes"], "conditions": "Ru(acac)2(CO)2 at 10 Pa for 2 s, then SiH4 at 100 Pa for 10 s, each followed by 5 s in vacuum.", "method": {"slab": "The slab was cut from the crystal at rev-vdW-DF2's lattice (a = 2.931 Å), and is 6.3 Å thick, with its lowest 50% of atoms held and Ru and Si outermost. In rev-vdW-DF2 it had the lowest surface energy of 8 endings of 5 low-index faces that aren't polar, each in its smallest cell, at chemical potentials midway between those of the film's equilibria with its two neighbouring solids.", "dft": "Plane-wave PAW DFT in our DFT code. Each adsorbed fragment and each step was calculated alone on a slab about 11 to 14 Å wide. Learned potentials proposed poses and paths, and rev-vdW-DF2 gave the structures and the adsorbates' harmonic vibrations. r²SCAN+rVV10, optB88-vdW and RPBE are single points on those. optB88-vdW is close kin to rev-vdW-DF2, so their agreement shows little. RPBE has no dispersion, and can leave a molecule unbound on those structures, which acts as a false barrier to its landing, so its kinetics means little for bulky precursors.", "network": "The steps were listed by rule: the loss of each ligand, the scissions of small fragments, chosen transfers of H and of ligands, and the ways to volatile products. A step outside that list may be faster. A metal complex or silane that any of our cycles doses is taken only in the pose in which it lands, even where a step makes it on the face. Some have a form that is lower by 0.2 to about 2 eV, so such a step can be far too slow. A larger ligand breaks down only by the one or two routes that a rough search with the learned potential PET-MAD found easiest, and takes H in one order. That choice matters: for one Ru precursor, adding other cycles' carbon fragments cut the growth 7 to 600 times, and the precursor's own deposition thousands of times.", "rates": "Harmonic transition-state theory, on the adsorbates' own modes less a saddle's lowest, with those under 50 cm⁻¹ raised to that, and ideal gases with their full entropy. There's no tunnelling, and equivalent paths count once. Diffusion and a molecule's landing in its adsorbed state are assumed to have no barrier. An atom joins or leaves a solid, with no barrier, as a bare adatom. On a flat face a lone one usually lies well above the solid, so the last ligand may leave more easily at a real step or island. A metal atom can also do so with one of the face's O, as at a kink, and in a further run with one halogen. Either can give etching, which may or may not be real. Where DFT's layers of a compound film's own elements, or of Al or Zn, gather into islands, atoms also pass straight between those and the solids, which can speed etching as well as growth, though a step's values are a lone adatom's. Other atoms first have to leave theirs.", "simulation": "Our own mean-field rate equations, with 15 sites a nm² and nothing fitted to measurements, ran from the clean face for up to 100 cycles. Residues can go on building up for thousands, so even a growth that isn't marked as still changing may later fall, or stop. By-products never return, one with a metal, Si or B but no C or H leaves no faster than its vapour pressure in that functional allows (where it isn't also a reactant, and the calculated solids and 100 Pa of O2 can make it up; RPBE's is often many powers of ten above the others', and can give false etching), and the face keeps its structure. In a cycle, residues stay on top and block the face, and a solid that their chemical potentials favour is only noted. The precursor was also run by itself, on the steps that all its cycles on this face share, and once more with its metal's carbides, nitrides, oxides and phosphides free to grow and one atomic layer of the film within reach. Any carbon of its own can also become graphite, with no barrier, in a third such run, and in no other. In those three its own O, and its N except on a nitride, are crowded as its other fragments are. No other solid has a surface of its own, so the model can miss the growth of an oxide that ends a real window. The cycles ended sooner only where they repeated exactly, or were very slow to integrate. Any others are marked as still changing if their deposit varied by over 5% plus 0.005 atoms a nm² in the last 30, unless they swing. A swing's mean can depend on the time steps. The metal and each calculated compound of the film's two elements can grow, with no barrier to nucleation or to mixing, though a bare metal atom reaches a compound only through its pure solid, and one atomic layer of the earlier film can react in each cycle, or in the whole of a reactant's run by itself. Many windows rest on that depth. Si or B that nothing takes up stays adsorbed, so its dose limits itself by assumption. Bare foreign adatoms that are under 1e-20 a site name no solid, unless the face also holds islands of them, or bare carbon chains.", "crowding": "A fragment's binding weakens as in DFT's layers of it, or of one with the same two or more atoms other than H, and steeply beyond the densest, which a small cell can make too sharp for a large ligand. Any other, and NH3, is raised by the layer's spreading pressure times its van der Waals footprint, and if it's volatile by at most its binding. Any attraction in DFT's layers is left out, unless single atoms gather into islands. A gas with a calculated vapour pressure counts as volatile above 1e-4 Pa, a sharp switch that can itself start or stop the growth. Only this cycle's own layers lend their curves, so another cycle on this face may crowd the same fragment differently. A molecule that may lie on top of the layer takes almost no room, so one that evaporates slowly can pile up past a layer. A metal complex's saddle is raised as its reactants are, and any other by the mean of its two sides. There are no hydrogen bonds between unlike species, so NH3 and H2O are hindered too much. In 5678 of our rev-vdW-DF2 calculations of a fragment or a saddle in a layer of another, made after this rule was chosen, the mean rise was 0.52 eV, and 0.80 eV by this rule, whose mean error was 0.50 eV (77% of the rises' mean size). 40% of those layers were of O, CO, Cl or F, and 75% on pure metals. A full layer can jam, since a step's products need their whole size in it, which can give a false lack of growth. Growth can be very sensitive to those sizes: making one residue 7% smaller cut one cycle's a hundredfold, and giving fragments that differ only in H their own sizes, in place of one, moved some onsets by over 200 K, in several functionals alike. The model also assumes that H crowds only H, that bare metal atoms crowd only each other, that a co-reactant's own O, N, halogen, Si, B, Al or Zn species crowd only each other (but for O beside a halide or oxide precursor), and that all the rest crowd each other. In DFT's layers those groups do crowd each other. The assumption stands in for a real layer's defects and for reactions on top of it, so the groups' amounts can add up to more than a real face holds. One further run has a single group. Where a layer was calculated in two cells, and its lone fragment binds more strongly in the wider one than in the narrower, that gain is left out, as is any smaller repulsion."}, "checks_against_measurements": ["This model missed our pass mark against published processes (70% of each outcome right, and temperatures within 50 K, better than guessing their median and 75% in order). So did an earlier version, whose cases guided its changes. It ran at its own doses, on flat faces, and is fitted to no case, but wasn't built blind to any. Growth counted, self-limited or not, at any temperature that the paper tried, unless one foreign solid stayed favoured. The figures are rev-vdW-DF2's. Its new cases are too few for a pass. Of 6 processes that grew the metal, it grew it in 3, but all of those are just old cases with one more dose. In 6 that grew an oxide or a nitride, it grew no metal, but nothing else either. For 7 precursors, its temperatures of decomposition were a mean 219 K from the published ones (42% of the absolute temperature; +162 K with its sign), or 120 K (23%; +40 K) if their carbon can become graphite, against 85 K for guessing their median. Many of the published ones are only upper bounds, and one is disputed. On the old cases, which are no test of the changes, it grew the metal in 19 of the 24 that did (RPBE in 4, and rev-vdW-DF2 in 2 if every adsorbate crowds every other), and wrongly in 3 of the 11 that didn't. It was off by 78 K (16%; +58 K) in 18 lowest reported temperatures of growth, against 47 K for guessing, and by 267 K (50%; +255 K) in 8 of decomposition, or 126 K (24%; +37 K) with graphite, against 86 K. Temperatures outside 50 to 650 °C count as those ends, and without graphite 9 of the 15 precursors didn't decompose below 650 °C. Most of the processes that grew the metal burn the ligands of Ru, Rh or Ir, and none confirms the model's growth from a chloride, or of a silicide or an aluminide.", "Against the tabulated enthalpies of 26 whole reactions of 12 precursors (halides, carbonyls and RuO₄), for each molecule of precursor, the mean absolute error was 1.57 eV (47% of the mean size) in rev-vdW-DF2, 1.59 (47%) in r²SCAN+rVV10, 1.94 (57%) in optB88-vdW and 1.76 (52%) in RPBE. Every one was too far uphill in every method, so the methods' spread doesn't show this error. VASP repeated three of them in all but RPBE, and was a further 0.05 to 0.36 eV uphill (2% to 13% of the error). In rev-vdW-DF2, 93 differences between them of over 0.3 eV (5.1 on average) were 15% off, and 95% had the right sign. So rev-vdW-DF2 missed our pass mark (0.5 eV and 15%). For 3 that burn two precursors' ligands, the mean absolute error was 5.53 eV (8.9% of the mean size) in rev-vdW-DF2, 4.46 (7.1%) in r²SCAN+rVV10, 5.67 (9.1%) in optB88-vdW and 4.88 (7.8%) in RPBE. So rev-vdW-DF2 missed our pass mark (the same).", "Against 15 barriers of small molecules on Ru, Rh, Ir and NiAl, derived from measurements (three are those of functionals that match molecular beams, one of them RPBE), the mean absolute error was 0.41 eV (46% of the mean size) in rev-vdW-DF2, 0.50 (55%) in r²SCAN+rVV10, 0.35 (39%) in optB88-vdW and 0.16 (18%) in RPBE. On average rev-vdW-DF2 put the 7 from the gas 0.56 eV (77%) too low, the 5 splittings on the surface 0.29 eV (31%) too low and the 3 recombinations 0.28 eV (22%) too high. In rev-vdW-DF2, 29 differences between them of over 0.2 eV (0.87 on average) were 58% off, and 86% had the right sign. So rev-vdW-DF2 missed our pass mark (0.2 eV and 25%, with differences under 50% off and 85% right in sign). RPBE met it. Trends between faces are barely tested. No measured case had a halogen, a precursor or a large ligand, or was on Mo or a silicide.", "Against 9 binding energies of H, O and small molecules on Ru, Rh and Ir, derived from measurements, the mean absolute error was 0.33 eV (29% of the mean size) in rev-vdW-DF2, 0.49 (43%) in r²SCAN+rVV10, 0.33 (29%) in optB88-vdW and 0.29 (25%) in RPBE. In rev-vdW-DF2, all of them were too strong. RPBE's error is mostly that of NH₃ and two alkanes, which it binds too weakly or not at all. In rev-vdW-DF2, 7 differences between them of over 0.2 eV (0.61 on average) were 25% off, and 100% had the right sign. So rev-vdW-DF2 missed our pass mark (0.2 eV and 25%, with differences under 50% off and 85% right in sign). Trends between faces are barely tested. No measured case had a halogen, a precursor or a large ligand, or was on Mo or a compound."], "this_network": {"fragments": 73, "steps": {"with a saddle": 103, "with no saddle on their lowest proposed path": 1, "with an estimated top": 2, "left out for want of a value": 1}, "layers": 15, "left_out": ["Ru(acac)2(CO)2* + H* → Ru(acac)(CO)2* + Hacac*"]}, "how_steps_are_given": "Each functional's list is the reaction energy and the barrier (electronic, in eV), and log10 of the rate constant per second at 200, 300 and 400 °C. All are for the bare face, and count from reactants that lie apart, so crowding changes them. A rate is the constant times each reactant's coverage, and a landing's is for one site at its dose's pressure. The bonds and the prefactor are rev-vdW-DF2's, and the prefactor goes with the electronic barrier at 300 °C. The lists of fastest steps rank only scissions, chosen transfers and desorption, and not additions or most other reverse steps, which may be faster.", "cycle": {"simulation": "rev-vdW-DF2's at 400 °C", "outcome": "no growth of RuSi, with solid SiC favoured", "route": "A closed route for one unit of film, which doesn't run at any useful rate. It's pieced together from the commonest steps in any of that simulation's cycles, with a preference for taking up a co-reactant and for ordinary by-products.", "net": {"reaction": "Ru(acac)2(CO)2(g) + SiH4(g) → RuSi(s) + 2 CH3CHO(g) + 2 C2H4(g) + 4 CO(g) + H2(g)", "electronic energy, and free energy at 200, 300 and 400 °C with each gas at 1 bar, in eV": {"rev-vdW-DF2": [5.01, -0.69, -1.78, -2.86], "r²SCAN+rVV10": [5.55, -0.15, -1.23, -2.31], "optB88-vdW": [5.2, -0.5, -1.59, -2.66], "RPBE": [3.46, -2.24, -3.33, -4.41]}, "agreement": "The functionals agree on the sign at 300 °C, where they differ by up to 2.10 eV, or 106% of its mean size.", "by_other_methods": {"about": "Enthalpy at 298 K, partly from measurement. The gases and the solid's free atoms are in each method, in Gaussians, with rev-vdW-DF2's vibrations. The atoms condense by their elements' measured enthalpies of sublimation (CRC Handbook, 2000), and a compound forms from its elements in rev-vdW-DF2. It has no spin–orbit coupling, whose lowering of a heavy atom would put deposition further downhill. No rate or simulation uses it. Against the tabulated enthalpies of 12 reductions of gaseous halides and oxides by H₂, the mean absolute error was 0.46 eV (20% of the mean size) in ωB97M-V, 0.55 (23%) in ωB97M(2) and 0.35 (15%) in CCSD(T). So ωB97M-V missed our pass mark (0.5 eV and 15%). On the 26 reactions by which the slabs' methods were checked, the mean absolute error was 0.72 eV (21% of the mean size) in ωB97M-V, 0.85 (25%) in ωB97M(2) and 0.32 (9.4%) in CCSD(T). On the 3 that burn ligands, the mean absolute error was 1.68 eV (2.7% of the mean size) in ωB97M-V, 1.68 (2.7%) in ωB97M(2) and 0.32 (2.1%) in CCSD(T) (on the 1 that gave a value). No scored case had Rh or Ir.", "enthalpy_at_25_°C_eV": {"CCSD(T)": 2.76, "ωB97M-V": 2.79, "ωB97M(2)": 3.4}}}, "doses": [{"dose": "Ru(acac)2(CO)2", "sum": "Ru(acac)2(CO)2(g) + 2 C2* + Si* → RuSi(s) + 2 CH3CHO(g) + 4 CO(g) + H2(g) + 4 CHC*", "steps": [{"step": "Ru(acac)2(CO)2(g) → Ru(acac)2(CO)2*", "rev-vdW-DF2": [-1.09, 0.0, 3.6, 3.6, 2.7], "r²SCAN+rVV10": [-1.26, 0.0, 3.6, 3.6, 3.6], "optB88-vdW": [-1.13, 0.0, 3.6, 3.6, 3.0], "RPBE": [1.85, 1.85, -25.3, -21.8, -19.3]}, {"step": "Ru(acac)2(CO)2* → Ru(acac)2(CO)* + CO*", "rev-vdW-DF2": [-1.33, 0.41, 9.3, 10.1, 10.6], "r²SCAN+rVV10": [-1.46, 0.31, 10.3, 11.0, 11.4], "optB88-vdW": [-1.29, 0.35, 9.9, 10.6, 11.1], "RPBE": [-1.51, 0.19, 11.6, 12.0, 12.3], "log10_prefactor": 13.7}, {"step": "Ru(acac)2(CO)* → Ru(acac)(CO)* + acac*", "rev-vdW-DF2": [-0.33, 0.38, 9.0, 9.6, 10.1], "r²SCAN+rVV10": [-0.29, 0.51, 7.6, 8.5, 9.1], "optB88-vdW": [-0.29, 0.32, 9.6, 10.1, 10.5], "RPBE": [-0.09, 0.47, 8.1, 8.8, 9.4], "log10_prefactor": 13.0}, {"step": "Ru(acac)(CO)* → Ru(acac)* + CO*", "rev-vdW-DF2": [0.49, 0.9, 4.2, 5.9, 7.0], "r²SCAN+rVV10": [0.55, 1.03, 2.8, 4.7, 6.1], "optB88-vdW": [0.45, 0.81, 5.1, 6.7, 7.7], "RPBE": [-0.34, 0.42, 9.2, 10.1, 10.6], "log10_prefactor": 13.7}, {"step": "Ru(acac)* → Ru(CH3C(O)CC(CH3)O)* + H*", "rev-vdW-DF2": [0.1, 0.99, 3.3, 4.8, 5.9], "r²SCAN+rVV10": [0.12, 1.11, 2.1, 3.8, 5.1], "optB88-vdW": [0.28, 1.03, 2.8, 4.4, 5.6], "RPBE": [0.83, 1.64, -3.6, -0.9, 1.1], "log10_prefactor": 13.5}, {"step": "Ru(CH3C(O)CC(CH3)O)* → Ru* + CH3C(O)CC(CH3)O*", "rev-vdW-DF2": [0.54, 5.3, 6.6, 7.5], "r²SCAN+rVV10": [0.51, 0.7, 4.9, 6.2, 7.1], "optB88-vdW": [0.28, 0.36, 8.4, 9.1, 9.6], "RPBE": [0.32, 0.63, 5.6, 6.8, 7.6], "log10_prefactor": 12.3}, {"step": "acac* → CH3C(O)CC(CH3)O* + H*", "rev-vdW-DF2": [-0.08, 0.59, 8.6, 9.5, 10.1], "r²SCAN+rVV10": [0.0, 0.64, 8.0, 9.0, 9.7], "optB88-vdW": [-0.17, 0.62, 8.2, 9.2, 9.9], "RPBE": [-0.27, 0.44, 10.2, 10.8, 11.3], "log10_prefactor": 14.7}, {"step": "CH3C(O)CC(CH3)O* → CH3C(C)O* + CH3CO*", "times": "2", "rev-vdW-DF2": [0.5, 1.01, 2.0, 3.8, 5.0], "r²SCAN+rVV10": [0.52, 0.99, 2.2, 3.9, 5.1], "optB88-vdW": [0.61, 1.16, 0.3, 2.4, 3.8], "RPBE": [0.81, 1.55, -3.8, -1.0, 0.9], "log10_prefactor": 12.6}, {"step": "CH3C(C)O* → CH3CC* + O*", "times": "2", "rev-vdW-DF2": [0.02, 0.78, 5.3, 6.7, 7.7], "r²SCAN+rVV10": [-0.2, 0.67, 6.5, 7.7, 8.6], "optB88-vdW": [0.12, 0.88, 4.3, 5.9, 7.0], "RPBE": [0.18, 0.9, 4.0, 5.7, 6.8], "log10_prefactor": 13.6}, {"step": "CH3CC* → CH2CC* + H*", "times": "2", "rev-vdW-DF2": [0.5, 1.27, 0.4, 2.5, 3.9], "r²SCAN+rVV10": [0.56, 1.37, -0.7, 1.6, 3.2], "optB88-vdW": [0.47, 1.31, 0.0, 2.1, 3.6], "RPBE": [0.55, 1.43, -1.3, 1.1, 2.7], "log10_prefactor": 13.6}, {"step": "CH2CC* → CH2C* + C*", "times": "2", "rev-vdW-DF2": [0.08, 1.48, -3.0, -0.3, 1.6], "r²SCAN+rVV10": [-0.04, 1.4, -2.2, 0.3, 2.1], "optB88-vdW": [0.13, 1.59, -4.2, -1.3, 0.7], "RPBE": [0.53, 1.86, -7.1, -3.7, -1.3], "log10_prefactor": 12.6}, {"step": "CH2C* → CHC* + H*", "times": "2", "rev-vdW-DF2": [0.85, 1.44, -0.5, 2.0, 3.7], "r²SCAN+rVV10": [0.84, 1.44, -0.5, 2.0, 3.7], "optB88-vdW": [0.92, 1.54, -1.6, 1.1, 2.9], "RPBE": [0.91, 1.51, -1.3, 1.3, 3.2], "log10_prefactor": 14.6}, {"step": "CH3CO* + H* → CH3CHO*", "times": "2", "rev-vdW-DF2": [0.16, 0.52, 6.7, 7.7, 8.4], "r²SCAN+rVV10": [0.18, 0.5, 6.9, 7.8, 8.5], "optB88-vdW": [0.0, 0.55, 6.3, 7.4, 8.1], "RPBE": [0.1, 0.52, 6.7, 7.7, 8.4], "log10_prefactor": 12.2}, {"step": "CH3CHO* → CH3CHO(g)", "times": "2", "rev-vdW-DF2": [0.74, 0.74, 10.7, 11.9, 12.8], "r²SCAN+rVV10": [0.81, 0.81, 10.0, 11.4, 12.3], "optB88-vdW": [0.85, 0.85, 9.6, 11.0, 11.9], "RPBE": [-0.07, 0.0, 13.0, 13.1, 13.1], "log10_prefactor": 18.5}, {"step": "C2* + H* → CHC*", "times": "2", "rev-vdW-DF2": [-0.86, 0.71, 5.2, 6.5, 7.4], "r²SCAN+rVV10": [-0.96, 0.75, 4.8, 6.1, 7.1], "optB88-vdW": [-0.74, 0.66, 5.7, 6.9, 7.7], "RPBE": [-0.86, 0.74, 4.8, 6.2, 7.1], "log10_prefactor": 12.7}, {"step": "C* + O* → CO*", "times": "2", "rev-vdW-DF2": [-0.97, 1.85, -6.1, -2.7, -0.3], "r²SCAN+rVV10": [-0.8, 2.07, -8.4, -4.6, -1.9], "optB88-vdW": [-0.95, 1.83, -5.9, -2.5, -0.1], "RPBE": [-1.68, 1.66, -4.0, -1.0, 1.2], "log10_prefactor": 13.6}, {"step": "CO* → CO(g)", "times": "4", "rev-vdW-DF2": [1.77, 1.77, -2.3, 0.8, 3.0], "r²SCAN+rVV10": [1.87, 1.87, -3.4, -0.1, 2.2], "optB88-vdW": [1.72, 1.72, -1.7, 1.3, 3.4], "RPBE": [1.4, 1.4, 1.7, 4.1, 5.7], "log10_prefactor": 16.4}, {"step": "2 H* → H2*", "rev-vdW-DF2": [0.1, 0.2, 10.9, 11.2, 11.5], "r²SCAN+rVV10": [0.07, 0.17, 11.2, 11.5, 11.7], "optB88-vdW": [0.12, 0.24, 10.4, 10.8, 11.2], "RPBE": [0.05, 0.16, 11.3, 11.6, 11.8], "log10_prefactor": 12.9}, {"step": "H2* → H2(g)", "rev-vdW-DF2": [0.35, 0.35, 11.5, 12.1, 12.4], "r²SCAN+rVV10": [0.48, 0.48, 10.1, 10.9, 11.4], "optB88-vdW": [0.26, 0.26, 12.5, 12.8, 13.1], "RPBE": [0.13, 0.13, 13.0, 13.1, 13.1], "log10_prefactor": 15.1}, {"step": "Ru* → Ru(s)", "reaction_energy_eV": {"rev-vdW-DF2": -1.86, "r²SCAN+rVV10": -1.65, "optB88-vdW": -1.77, "RPBE": -1.63}}, {"step": "4/3 Ru(s) + Si* → 1/3 Ru4Si3(s)", "times": "3/4", "reaction_energy_eV": {"rev-vdW-DF2": -1.29, "r²SCAN+rVV10": -1.57, "RPBE": -1.47}}, {"step": "Ru4Si3(s) + Si* → 4 RuSi(s)", "times": "1/4", "reaction_energy_eV": {"rev-vdW-DF2": -1.35, "r²SCAN+rVV10": -1.62, "optB88-vdW": -1.16, "RPBE": -1.5}}]}, {"dose": "SiH4", "sum": "SiH4(g) + 4 CHC* → 2 C2H4(g) + 2 C2* + Si*", "steps": [{"step": "SiH4(g) → SiH4*", "rev-vdW-DF2": [-1.57, 0.0, 5.2, 5.1, 5.1], "r²SCAN+rVV10": [-1.78, 0.0, 5.2, 5.1, 5.1], "optB88-vdW": [-1.37, 0.0, 5.2, 5.1, 5.1], "RPBE": [-0.94, 0.0, 5.2, 5.1, 5.1]}, {"step": "CHC* → C2* + H*", "times": "2", "rev-vdW-DF2": [0.86, 1.57, -2.7, 0.1, 2.0], "r²SCAN+rVV10": [0.96, 1.71, -4.2, -1.2, 0.9], "optB88-vdW": [0.74, 1.4, -0.9, 1.5, 3.2], "RPBE": [0.86, 1.6, -3.0, -0.2, 1.7], "log10_prefactor": 13.8}, {"step": "SiH4* → SiH3* + H*, with no saddle by assumption", "note": "Many starts of SiH4* fell apart as they relaxed on the learned potential PET-MAD, so the simulation lets it split and rejoin with no saddle, beside any path that has one. DFT didn't test that.", "reaction_energy_eV": {"rev-vdW-DF2": 0.0, "r²SCAN+rVV10": 0.05, "optB88-vdW": -0.03, "RPBE": 0.03}}, {"step": "SiH3* → SiH2* + H*", "rev-vdW-DF2": [0.3, 0.61, 7.8, 8.9, 9.6], "r²SCAN+rVV10": [0.36, 0.72, 6.7, 7.9, 8.8], "optB88-vdW": [0.3, 0.64, 7.5, 8.6, 9.4], "RPBE": [0.33, 0.67, 7.2, 8.4, 9.2], "log10_prefactor": 14.2}, {"step": "SiH2* → SiH* + H*", "rev-vdW-DF2": [0.11, 0.44, 9.3, 10.0, 10.5], "r²SCAN+rVV10": [0.06, 0.43, 9.4, 10.1, 10.6], "optB88-vdW": [0.2, 0.55, 8.2, 9.1, 9.7], "RPBE": [0.21, 0.57, 8.0, 9.0, 9.6], "log10_prefactor": 13.9}, {"step": "SiH* → Si* + H*", "rev-vdW-DF2": [0.17, 0.42, 9.6, 10.3, 10.8], "r²SCAN+rVV10": [0.28, 0.58, 8.0, 9.0, 9.7], "optB88-vdW": [0.19, 0.46, 9.2, 9.9, 10.5], "RPBE": [0.26, 0.51, 8.6, 9.5, 10.1], "log10_prefactor": 14.0}, {"step": "CHC* + H* → CH2C*", "times": "2", "rev-vdW-DF2": [-0.85, 0.59, 6.3, 7.4, 8.2], "r²SCAN+rVV10": [-0.84, 0.6, 6.2, 7.3, 8.1], "optB88-vdW": [-0.92, 0.62, 5.9, 7.1, 7.9], "RPBE": [-0.91, 0.6, 6.2, 7.3, 8.1], "log10_prefactor": 12.6}, {"step": "CH2C* + H* → CH2CH*", "times": "2", "rev-vdW-DF2": [-0.04, 0.21, 10.4, 10.8, 11.1], "r²SCAN+rVV10": [-0.1, 0.21, 10.5, 10.9, 11.1], "optB88-vdW": [-0.03, 0.25, 10.0, 10.4, 10.8], "RPBE": [-0.08, 0.21, 10.4, 10.8, 11.1], "log10_prefactor": 12.7}, {"step": "CH2CH* + H* → C2H4*", "times": "2", "rev-vdW-DF2": [-0.3, 0.6, 6.5, 7.6, 8.5], "r²SCAN+rVV10": [-0.23, 0.73, 5.0, 6.5, 7.5], "optB88-vdW": [-0.39, 0.62, 6.3, 7.5, 8.3], "RPBE": [-0.57, 0.48, 7.8, 8.7, 9.4], "log10_prefactor": 12.9}, {"step": "C2H4* → C2H4(g)", "times": "2", "rev-vdW-DF2": [0.98, 0.98, 6.7, 8.3, 9.5], "r²SCAN+rVV10": [1.08, 1.08, 5.6, 7.4, 8.7], "optB88-vdW": [0.92, 0.92, 7.3, 8.8, 9.9], "RPBE": [0.29, 0.29, 13.0, 13.1, 13.1], "log10_prefactor": 17.0}]}]}, "competing_reactions": {"fastest_steps_of_each_reactant_and_ligand": {"Ru(acac)2(CO)2*": [{"step": "Ru(acac)2(CO)2* → Ru(acac)2(CO)2(g)", "rev-vdW-DF2": [1.09, 1.09, 10.6, 12.6, 13.1], "r²SCAN+rVV10": [1.26, 1.26, 8.7, 11.1, 12.6], "optB88-vdW": [1.13, 1.13, 10.2, 12.3, 13.1], "RPBE": [-1.85, 0.0, 13.0, 13.1, 13.1], "log10_prefactor": 22.2}, {"step": "Ru(acac)2(CO)2* → Ru(acac)2(CO)* + CO*", "values": "as above"}, {"step": "Ru(acac)2(CO)2* → Ru(acac)(CO)2* + acac*", "note": "Its top is the highest of several saddles.", "rev-vdW-DF2": [-1.58, 0.88, 5.0, 6.6, 7.7], "r²SCAN+rVV10": [-1.62, 0.71, 6.9, 8.1, 9.0], "optB88-vdW": [-1.49, 0.87, 5.1, 6.7, 7.8], "RPBE": [-1.36, 0.87, 5.2, 6.7, 7.8], "log10_prefactor": 14.4}], "SiH4*": [{"step": "SiH4* → SiH3* + H*, with no saddle by assumption", "values": "as above"}, {"step": "SiH4* → SiH3* + H*", "rev-vdW-DF2": [0.0, 0.35, 10.1, 10.7, 11.2], "r²SCAN+rVV10": [0.05, 0.44, 9.2, 9.9, 10.5], "optB88-vdW": [-0.03, 0.36, 10.1, 10.7, 11.2], "RPBE": [0.03, 0.41, 9.6, 10.3, 10.8], "log10_prefactor": 13.9}, {"step": "SiH4* → SiH4(g)", "rev-vdW-DF2": [1.57, 1.57, -0.4, 2.4, 4.4], "r²SCAN+rVV10": [1.78, 1.78, -2.7, 0.5, 2.8], "optB88-vdW": [1.37, 1.37, 1.7, 4.2, 5.9], "RPBE": [0.94, 0.94, 6.3, 7.9, 9.1], "log10_prefactor": 16.2}], "acac*": [{"step": "acac* → CH3C(O)CC(CH3)O* + H*", "values": "as above"}], "CO*": [{"step": "CO* → CO(g)", "values": "as above"}, {"step": "CO* → C* + O*", "rev-vdW-DF2": [0.97, 2.82, -17.4, -12.3, -8.6], "r²SCAN+rVV10": [0.8, 2.87, -17.9, -12.6, -9.0], "optB88-vdW": [0.95, 2.78, -16.9, -11.9, -8.3], "RPBE": [1.68, 3.33, -22.9, -16.8, -12.5], "log10_prefactor": 12.5}]}, "the_precursor_alone": {"about": "One dose and purge of the precursor on the clean face at 400 °C, in rev-vdW-DF2's simulation.", "gases_given_off_less_taken_up_per_nm2": {"H2(g)": 3.0, "CO(g)": 0.92, "Ru(acac)2(CO)2(g)": -0.44, "C2H2(g)": 0.033, "CH3CHO(g)": 0.03}, "left_on_each_nm2": {"C2*": 1.9, "O*": 1.7, "C*": 0.39}, "one_of_its_routes": "3 RuSi(s) + Ru(acac)2(CO)2(g) → Ru4Si3(s) + 2 CO(g) + 7 H2(g) + 5 C2* + 4 O*", "steps": [{"step": "Ru(acac)2(CO)2(g) → Ru(acac)2(CO)2*", "values": "as above"}, {"step": "Ru(acac)2(CO)2* → Ru(acac)2(CO)* + CO*", "values": "as above"}, {"step": "Ru(acac)2(CO)* → Ru(acac)(CO)* + acac*", "values": "as above"}, {"step": "Ru(acac)(CO)* → Ru(acac)* + CO*", "values": "as above"}, {"step": "Ru(acac)* → Ru(CH3C(O)CC(CH3)O)* + H*", "values": "as above"}, {"step": "Ru(CH3C(O)CC(CH3)O)* → Ru* + CH3C(O)CC(CH3)O*", "values": "as above"}, {"step": "acac* → CH3C(O)CC(CH3)O* + H*", "values": "as above"}, {"step": "CH3C(O)CC(CH3)O* → CH3CCC(CH3)O* + O*", "times": "2", "rev-vdW-DF2": [-0.03, 1.03, 2.1, 3.8, 5.1], "r²SCAN+rVV10": [-0.16, 0.92, 3.2, 4.8, 5.9], "optB88-vdW": [0.05, 1.18, 0.5, 2.5, 4.0], "RPBE": [0.46, 1.62, -4.2, -1.3, 0.7], "log10_prefactor": 12.9}, {"step": "CH3CCC(CH3)O* → CH3C(O)CCCH2* + H*", "times": "2", "rev-vdW-DF2": [0.38, 0.73, 6.2, 7.3, 8.1], "r²SCAN+rVV10": [0.28, 0.63, 7.2, 8.2, 8.9], "optB88-vdW": [0.54, 0.92, 4.2, 5.7, 6.8], "RPBE": [0.58, 0.93, 4.1, 5.6, 6.7], "log10_prefactor": 13.8}, {"step": "CH3C(O)CCCH2* → CH3CCCCH2* + O*", "times": "2", "rev-vdW-DF2": [0.41, 1.15, 1.4, 3.5, 4.9], "r²SCAN+rVV10": [0.35, 1.17, 1.2, 3.3, 4.8], "optB88-vdW": [0.39, 1.1, 2.0, 4.0, 5.4], "RPBE": [0.72, 0.8, 3.0, 4.5], "log10_prefactor": 13.6}, {"step": "CH3CCCCH2* → CH2CCCCH2* + H*", "times": "2", "rev-vdW-DF2": [0.32, 0.78, 5.7, 6.9, 7.8], "r²SCAN+rVV10": [0.28, 0.78, 5.7, 6.9, 7.8], "optB88-vdW": [0.38, 0.89, 4.5, 6.0, 7.0], "RPBE": [0.49, 0.94, 4.0, 5.5, 6.6], "log10_prefactor": 13.8}, {"step": "CH2CCCCH2* → CH2CC* + CH2C*", "times": "2", "rev-vdW-DF2": [-0.22, 0.8, 5.4, 6.8, 7.9], "r²SCAN+rVV10": [-0.19, 0.91, 4.2, 5.9, 7.0], "optB88-vdW": [-0.29, 0.74, 6.0, 7.4, 8.3], "RPBE": [-0.34, 0.67, 6.8, 8.0, 8.9], "log10_prefactor": 13.9}, {"step": "CH2CC* → CH2C* + C*", "times": "2", "values": "as above"}, {"step": "CH2C* → CHC* + H*", "times": "4", "values": "as above"}, {"step": "CHC* → C2* + H*", "times": "4", "values": "as above"}, {"step": "CO* → CO(g)", "times": "2", "values": "as above"}, {"step": "2 C* → C2*", "note": "Its top isn't a converged saddle, but is held where a learned potential's was.", "rev-vdW-DF2": [-0.04, 0.5, 2.7, 4.3], "r²SCAN+rVV10": [0.17, 1.46, -2.1, 0.6, 2.5], "optB88-vdW": [-0.14, 1.2, 0.7, 2.9, 4.4], "RPBE": [-0.55, 1.02, 2.6, 4.4, 5.7], "log10_prefactor": 13.4}, {"step": "2 H* → H2*", "times": "7", "values": "as above"}, {"step": "H2* → H2(g)", "times": "7", "values": "as above"}, {"step": "Ru* → Ru(s)", "values": "as above"}, {"step": "4 RuSi(s) → Ru4Si3(s) + Si*", "times": "3/4", "reaction_energy_eV": {"rev-vdW-DF2": 1.35, "r²SCAN+rVV10": 1.62, "optB88-vdW": 1.16, "RPBE": 1.5}}, {"step": "4/3 Ru(s) + Si* → 1/3 Ru4Si3(s)", "times": "3/4", "values": "as above"}]}, "by_thermodynamics": {"about": "Each reactant's most favourable overall reaction by itself or with the film, whatever its rate, among the calculated solids and this network's gases, by rev-vdW-DF2's free energy at 300 °C.", "Ru(acac)2(CO)2": {"reaction": "3 RuSi(s) + Ru(acac)2(CO)2(g) → 3 SiO2(s) + 4 Ru(s) + 17/2 C(s) + 7/2 CH4(g)", "electronic energy, and free energy at 200, 300 and 400 °C with each gas at 1 bar, in eV": {"rev-vdW-DF2": [-14.03, -14.71, -14.82, -14.9], "r²SCAN+rVV10": [-14.94, -15.63, -15.73, -15.82], "optB88-vdW": [-15.09, -15.77, -15.88, -15.97], "RPBE": [-11.25, -11.94, -12.04, -12.13]}, "agreement": "The functionals agree on the sign at 300 °C, where they differ by up to 3.84 eV, or 26% of its mean size."}, "SiH4": {"reaction": "2 RuSi(s) + SiH4(g) → Ru2Si3(s) + 2 H2(g)", "electronic energy, and free energy at 200, 300 and 400 °C with each gas at 1 bar, in eV": {"rev-vdW-DF2": [-0.82, -1.31, -1.4, -1.49], "r²SCAN+rVV10": [-0.67, -1.16, -1.25, -1.34], "optB88-vdW": [-0.82, -1.3, -1.39, -1.49], "RPBE": [-0.56, -1.05, -1.14, -1.23]}, "agreement": "The functionals agree on the sign at 300 °C, where they differ by up to 0.26 eV, or 20% of its mean size."}}, "decomposition_in_the_gas": {"method": "Single points in Gaussian bases in our DFT code, on PBE0-D3(BJ) structures, for the single steps that a search with the learned potential OrbMol-v2 found likeliest. Saddles have transition-state theory's rates, and bonds that break without one a ceiling, from rejoining at every collision. The rates are for 10 Pa of the vapour in 100 Pa of N2, and are forward ones alone, so less is lost where the products rejoin. Surfaces, chains and routes of several steps aren't counted, and can be far faster. Against 5 measured rates of silanes' and aluminium alkyls' eliminations at high pressure, the rates were off by a mean factor of 18.1 in ωB97M-V, 19.8 in PBE0-D3(BJ) and 86.0 in r²SCAN-D4. As free-energy barriers, in ωB97M-V, 8 differences between them of over 0.2 eV (0.68 on average) were 29% off, and 100% had the right sign. So ωB97M-V missed our pass mark (tenfold, with differences under 50% off and 85% right in sign). No transition metal's rate was checked, nor the slowing at low pressure. These rates aren't in the simulation.", "Ru(acac)2(CO)2": {"fastest_at_400_°C": "Ru(acac)2(CO)2 → Ru(acac)2(CO) + CO", "log10 of a ceiling on the calculated channels' forward rate per second at 200, 300 and 400 °C": {"ωB97M-V": [0.8, 3.8, 5.8], "PBE0-D3(BJ)": [-1.2, 2.2, 4.5], "r²SCAN-D4": [-3.8, 0.0, 2.6], "ωB97M(2)": [-1.1, 2.2, 4.6], "CCSD(T)": [-0.4, 2.8, 5.1]}}, "SiH4": {"fastest_at_400_°C": "SiH4 → SiH2 + H2", "doubts": ["This molecule is one of the check's. At 837 °C and high pressure, ωB97M-V's rate for single molecules is 7.4 times too slow."], "log10 of the calculated channels' forward rate per second at 200, 300 and 400 °C": {"ωB97M-V": [-13.9, -9.4, -6.3], "PBE0-D3(BJ)": [-14.8, -10.2, -6.9], "r²SCAN-D4": [-15.2, -10.5, -7.2], "ωB97M(2)": [-14.9, -10.2, -7.0], "CCSD(T)": [-14.4, -9.8, -6.7]}}}}, "simulated_growth": {"about": "Simulated every 25 °C. Growth is the metal's atoms a nm² in the last cycle, and counts from 0.15. It's unlimited, as in chemical vapour deposition, if it's over 30 or if a dose of the precursor by itself still deposits over a quarter as much after 200 to 1,900 s of it, on the shared steps, which lack any traps or routes that this cycle's add. That deposit may then still be changing, by tenfold or more. What one reactant deposits otherwise is named at about that share, and etching is a net loss of the metal. Such rates assume an endless supply of gas. Self-limited growth needn't be saturated, since the cycle may clear the residues that stop a reactant by itself. A window is where growth is self-limited, the metal's share of the deposit is within 9 at.% of the film's, the precursor doesn't go on depositing with its residues, and no foreign solid is named. One is named only if it's favoured at the end of every dose (in unlimited growth, of the precursor's), among the elements and the incomplete set of compounds, nearly all binary, that were calculated. The face also has to hold over one atom a nm² of each of its foreign elements, even if only in whole ligands, so a solid may be favoured within a window too. Of several, the one that gains most for each of its atoms is named, though another may be more stable. All four functionals put every checked deposition from a halide, a carbonyl or RuO4 too far uphill, by about half of its enthalpy's mean size, so a lack of growth, or etching, may be false even where they agree.", "doubt": "The precursor's carbon has no sink in the model's main runs, so any that stays shuts the face, and limits the growth by assumption. A lack of deposition by the precursor alone, or a window's upper end, is therefore no sign that it's stable. In the other limit, if its carbon can also become graphite with no barrier, which may be too easy, the precursor alone still stops up to 650 °C in rev-vdW-DF2. Other residues, or fragments that don't reach bare C, can still shut the face, so that is no sign of stability either. Near or below the simulated amounts of O*, DFT's layers rebuild the face or react, so their saturation is unsure, and a real face may go on reacting.", "rev-vdW-DF2": {"outcomes": {"50 to 375 °C": "no growth of RuSi, with solid SiO2 favoured", "400 to 650 °C": "no growth of RuSi, with solid SiC favoured"}, "°C": [100, 150, 200, 250, 300, 350, 400], "Ru in a cycle": [0, 0, 0, 0, 0, 0, 0], "Si in a cycle": [0, 0, 0, 0, 0, 0, 0.0059], "Ru from the precursor alone, with no sink for its carbon": [0.0066, 0, 0, 0, 0, 0, 0], "Ru from the precursor alone, if its residues can form solids, and its carbon graphite, with no barrier": [0.0066, 0, 0, 0, 0.01, 0, 0], "C left in broken ligands by its first dose": [4.3, 7.6, 6.7, 8.3, 7.7, 5.7, 4.3], "at_400_°C_where_the_cycles_give_no_growth": {"left_on_each_nm2": {"Si*": 15, "C2*": 3.6, "O*": 0.95, "C*": 0.063}, "most_limiting_step": "C2H2* → C2H2(g), in the dose and purge of Ru(acac)2(CO)2. Its barrier on the bare face is 1.87 eV. Made ten times faster both ways, it raises the growth a few cycles later from 0.0037 to 0.0073, the most of 3 tried that pile up no residue. Over the last 20 of 200 more cycles the mean growth is 0.031 with that haste, and 0.0012 without."}}, "r²SCAN+rVV10": {"outcomes": {"50 to 475 °C": "no growth of RuSi, with solid SiO2 favoured", "500 to 650 °C": "no growth of RuSi, with solid SiC favoured"}, "°C": [100, 150, 200, 250, 300, 350, 400], "Ru in a cycle": [0, 0, 0, 0, 0, 0, 0], "Si in a cycle": [0.0062, 0, 0, 0, 0, 0, 0], "Ru from the precursor alone, with no sink for its carbon": [0, 0, 0, 0, 0, 0, 0], "Ru from the precursor alone, if its residues can form solids, and its carbon graphite, with no barrier": [0, 0, 0, 0, 0.023, 0, 0], "C left in broken ligands by its first dose": [4.6, 5.6, 8.5, 9.0, 8.8, 7.6, 6.2], "at_400_°C_where_the_cycles_give_no_growth": {"left_on_each_nm2": {"Si*": 15, "O*": 3.8, "C2*": 2.5, "CHC*": 0.2}, "most_limiting_step": "C* + O* → CO*, in the dose and purge of SiH4. Its barrier on the bare face is 2.07 eV. Made ten times faster both ways, it raises the growth a few cycles later from 0.0032 to 0.014, the most of 1 tried that pile up no residue. Over the last 20 of 200 more cycles the mean growth is 0.016 with that haste, and 0.0031 without."}}, "optB88-vdW": {"outcomes": {"50 to 425 °C": "no growth of RuSi, with solid SiO2 favoured", "450 to 650 °C": "no growth of RuSi, with solid SiC favoured"}, "°C": [100, 150, 200, 250, 300, 350, 400], "Ru in a cycle": [0, 0, 0, 0, 0, 0, 0], "Si in a cycle": [0, 0, 0, 0, 0, 0, 0], "Ru from the precursor alone, with no sink for its carbon": [0, 0, 0, 0, 0, 0, 0], "Ru from the precursor alone, if its residues can form solids, and its carbon graphite, with no barrier": [0, 0, 0.0089, 0, 0.0069, 0.013, 0], "C left in broken ligands by its first dose": [7.2, 7.5, 8.2, 9.0, 9.0, 8.1, 6.5], "at_400_°C_where_the_cycles_give_no_growth": {"left_on_each_nm2": {"Si*": 14, "C2*": 3.2, "O*": 2.8}, "most_limiting_step": "C* + O* → CO*, in the dose and purge of SiH4. Its barrier on the bare face is 1.83 eV. Made ten times faster both ways, it raises the growth a few cycles later from 0.00053 to 0.0075, the most of 36 tried that pile up no residue. Over the last 20 of 200 more cycles the mean growth is 0.0035 with that haste, and 0.00052 without."}}, "RPBE": {"outcomes": {"50 to 650 °C": "no growth of RuSi"}, "°C": [100, 150, 200, 250, 300, 350, 400], "Ru in a cycle": [0, 0, 0, 0, 0, 0, 0], "Si in a cycle": [0, 0, 0, 0, 0, 0, 0], "Ru from the precursor alone, with no sink for its carbon": [0, 0, 0, 0, 0, 0, 0], "Ru from the precursor alone, if its residues can form solids, and its carbon graphite, with no barrier": [0, 0, 0, 0, 0, 0, 0], "C left in broken ligands by its first dose": [0, 0, 0, 0, 0, 0, 0], "at_400_°C_where_the_cycles_give_no_growth": {"left_on_each_nm2": {"Si*": 14}}}, "rev-vdW-DF2, if every adsorbate crowds every other": {"50 to 100 °C": "no growth of RuSi", "125 to 400 °C": "no growth of RuSi, with solid SiO2 favoured", "425 to 650 °C": "no growth of RuSi"}}, "one_simulated_cycle": {"about": "Cycle 100 of rev-vdW-DF2's simulation at 400 °C, on each nm². Only the largest amounts are given.", "doses": [{"dose": "Ru(acac)2(CO)2", "gases_given_off_less_taken_up": {"H2(g)": 0.018, "CO(g)": 0.015}, "left_after_its_purge": {"Si*": 14, "C2*": 3.6, "O*": 0.97, "C*": 0.058}, "change_in_solids": {}}, {"dose": "SiH4", "gases_given_off_less_taken_up": {"H2(g)": 0.016, "CO(g)": 0.015, "SiH4(g)": -0.006}, "left_after_its_purge": {"Si*": 15, "C2*": 3.6, "O*": 0.95, "C*": 0.063}, "change_in_solids": {}}], "atoms_still_piling_up_in_each_cycle": {"C": 0.0065}}, "simulated_window_up_to_400_°C": {"rev-vdW-DF2": "none", "r²SCAN+rVV10": "none", "optB88-vdW": "none", "RPBE": "none", "agreement": "No functional has one.", "rev-vdW-DF2, if every adsorbate crowds every other": "none", "rev-vdW-DF2, if the steps whose tops weren't found have no barrier": "none"}}